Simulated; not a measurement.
{"formula": "Fe", "space_group": "Fd-3m", "property": "electric field gradients and quadrupole couplings", "method": {"name": "r²SCAN", "program": "dft", "known_error": "In our tests on 74 crystals, none a known magnet or with a U, 83 quadrupole couplings lay typically 10% from the measured ones, but small ones can be far off, and in four salts with nearly degenerate d orbitals Fe's Mössbauer splittings were mostly 1.6 to 3 times too large."}, "notes": ["The gradients are for atoms at rest. Vzz is the tensor's principal value of largest size. A site's number counts its element's sites in the structure's order.", "The gradients are those of the magnetic state, whose order, uneven filling of the orbitals or slight distortion can give a site a gradient or an asymmetry that the structure's symmetry forbids. Where it makes a site's atoms differ, the largest is given.", "The remaining notes are on the crystal's structure and ground state.", "r²SCAN can give a metal moments that are too large, or that the real one lacks, and can choose the wrong order."], "caution": "The crystal's structure or ground state is in some doubt; see the notes after the results.", "structure": {"origin_choice": 2, "cell": {"a": 6.66}, "sites": [["Fe", "8a", 0.125, 0.125, 0.125], ["Fe", "16d", 0.5, 0.5, 0.5]], "relaxed_in": "r²SCAN", "starting_structure": "a calculated one from the Alexandria database"}, "values": {"sites": {"Fe1": {"Vzz_1e21_V_per_m2": 0.0}, "Fe2": {"Vzz_1e21_V_per_m2": -5.75, "asymmetry": 0.0, "Vzz_axis": "along ⟨111⟩"}}}, "ground_state": {"method": "r²SCAN", "program": "dft", "energy_above_hull_meV_per_atom": 128, "magnetic_order": "ferromagnetic"}, "notes_on_the_results": {"notes": ["By Löwdin's projections, Fe2's d orbitals hold 6.83 electrons, and dxy + dx²−y² − (dxz + dyz)/2 − dz² is −0.15, with z along the axis of Vzz. These counts move charge from anions to cations, so they compare only between sites with like neighbours, and to about 0.03 electron. A positive imbalance makes Vzz more positive, but uneven p orbitals, which aren't counted, often outweigh it.", "The remaining notes are on the crystal's structure and ground state.", "Another structure of this formula, a measured one (COD 9006587) in space group Im-3m, lies 128 meV per atom below the crystal."]}, "run_times": {"this_property": ["r²SCAN single point with electric field gradients, 2 runs (6 atoms, spin-polarised): 96 s (14×14×14 k-mesh) and 2.7 min (17×17×17 k-mesh) on 4 vCPUs (Intel Xeon).", "r²SCAN single point (6 atoms, 11×11×11 k-mesh, spin-polarised): 51 s on 4 vCPUs (Intel Xeon).", "Together these used 20 vCPU-minutes."]}}